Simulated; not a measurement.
{"title": "HF breaking the last Ge–Si back bond of (*Si)GeF₃, on Si(111), with one H on each top Si atom", "sort": "cleavage of the last back bond", "process": "chemical etching, by neutral molecules or atoms in a vacuum, with no ions, light or solvent", "equation": "(*Si)GeF₃ + HF(g) → *SiH + GeF₄(g)", "notation": "A star marks an atom that is bound to the rest of the solid, a dot a dangling bond, and (g) one molecule or atom in the gas.", "surface": "Si(111), with one H on each top Si atom. In place of one H, a further Ge atom with F, F and F was bound to the surface.", "molecules": ["HF, hydrogen fluoride"], "series": [{"series": "A molecule breaks one of a surface atom's bonds (the proton's relay: none; the surface: Si(111), with one H on each top Si atom; the site: 1; the bond: to *Si (a back bond); the atom's end groups: F₃; the atom's bonds to the solid: 1; the added atom: Ge)", "what_changes": "the etchant", "here": "HF"}, {"series": "A molecule breaks one of a surface atom's bonds (the etchant: HF; the surface: Si(111), with one H on each top Si atom; the site: 1; the bond: to *Si (a back bond); the atom's end groups: F₃; the atom's bonds to the solid: 1; the added atom: Ge)", "what_changes": "the proton's relay", "here": "none"}, {"series": "A molecule breaks one of a surface atom's bonds (the etchant: HF; the proton's relay: none; the surface: Si(111), with one H on each top Si atom; the site: 1; the bond: to *Si (a back bond); the atom's bonds to the solid: 1; the added atom: Ge)", "what_changes": "the atom's end groups", "here": "F₃"}, {"series": "A molecule breaks one of a surface atom's bonds (the etchant: HX; the proton's relay: none; the surface: Si(111), with one H on each top Si atom; the site: 1; the bond: to *Si (a back bond); the atom's end groups: X₃; the atom's bonds to the solid: 1; the added atom: Ge)", "what_changes": "the halogen X", "here": "F"}], "method": {"slab": "The slab was cut from the bulk crystal, with 3 bilayers and an H-capped back. The lowest bilayer and its H are held. For this record DFT relaxed all but the 27 held atoms of the slab's 75 (GeSi₅₄H₁₇F₃), in a periodic cell of 11.53 by 11.53 Å at 120° (1.15 nm²) that is 27.5 Å high. The cell's sides and the held atoms' places were set beforehand, with our DFT code, another plane-wave PAW code.", "dft": "Plane-wave PAW DFT in VASP 6.6.1, with a cutoff of 500 eV, a 2×2 mesh of k-points shifted from Γ by 0.5 and 0.5 of a step, Gaussian smearing of 0.01 eV and a dipole correction. Each gas is one molecule in a box, at the same cutoff. The PAW datasets are VASP's F_GW_new, Ge_d, H_GW and Si, whose projectors are applied in real space on slabs. Structures were converged on r²SCAN+rVV10's own forces, to 0.03 eV/Å unless a doubt says otherwise, by our optimiser, in which a learned potential only chooses the next point. Each energy is then a single point from a fresh start, with its total moment held at a whole number. Where a closed shell on a slab had orbitals that polarise easily, or a narrow gap, a start with opposed moments was tried too, and a triplet if that won, if the gap was narrow or, in r²SCAN+rVV10, if one atom had filled and empty levels close together. A molecule with a small gap was tried at other total moments. Other methods began from r²SCAN+rVV10's moments, and on a slab kept an open shell's total. The lowest state is given, and that search can miss a lower one. The values in HSE06-D3(BJ), rev-vdW-DF2 and RPBE are such single points on r²SCAN+rVV10's structures, and not those methods' own minima or saddles. RPBE has no dispersion term, so can put a state that dispersion binds, as it does a large adsorbed molecule, far too high. Short launches in RPBE start each run, seed its spins, and print the charges of r²SCAN+rVV10's orbitals, which they then hold still. Their energies and forces, of which VASP can warn, aren't used. HSE06's exact exchange is on VASP's coarser grid (PRECFOCK = Fast), which by an estimate puts about 1% of such cases off by 0.02 to 0.05 eV, or over 10% of a small value.", "search": "Paths were searched with the potential PET-MAD (PET-MAD-S 1.6, learned from r²SCAN without spin), with D3(BJ) added. From 1 choice of reacting atoms it relaxed 101 poses with the bonds half made, tried to climb from 7 of them to saddles, and drove the bonds from 10 other starts, and found 10 paths, repeats included. 4 of the lowest paths were then tried in DFT. The record gives one that runs downhill from the gas if there is one, and otherwise the lowest, preferring those without side reactions. Each saddle has a negative curvature in DFT, and was followed down on both sides. A lower path, or another reaction altogether, may exist. Any barrier between the gas and the path's start wasn't searched for in DFT. Beside those counts, a second search from 27 new starts, with another learned potential, offered DFT one further path. The lowest product was also sought by a second search, from new starts.", "clusters": "A value “on a cluster” is the slab's in HSE06-D3(BJ), plus the named method's less HSE06-D3(BJ)'s on H10F4GeSi4, which is cut from each structure around the reacting atoms, with H on its 9 cut bonds. A gas is its own cluster. Those runs are PySCF's, all-electron and scalar-relativistic (X2C), with density fitting and no counterpoise correction. The functionals are in x2c-TZVPPall with added diffuse functions, and the VV10 and rVV10 terms are evaluated on densities that were converged without them. CCSD(T) is on restricted Hartree–Fock orbitals in x2c-TZVPPall, with a frozen core, and without the empty natural orbitals that MP2 and HSE06 hardly fill. MP2 adds those orbitals and the step to x2c-QZVPPall with diffuse functions, without extrapolating. Whatever the cluster leaves out, such as most of a molecule's binding by dispersion, stays the hybrid's. As a test of the cut, the change from r²SCAN+rVV10 to HSE06-D3(BJ) in the barrier differs by 0.00 eV between cluster and slab, or 0% of that value. In six steps of deposition, ωB97M-V's values on a cluster lay a mean 0.07 eV (6%) from its values on the whole slab in our DFT code, mostly binding more, and 0.19 eV (25%) for one adsorption.", "zero_point_terms": "They are harmonic, from the vibrations of 10 atoms at and around the reacting bonds, with all the others held. DFT's are from central differences of 0.03 Å, which soften the turning of an X–H, so that a free H₂'s or HF's reads up to about 200i cm⁻¹. "}, "known_errors": ["Where 17 saddles from the same search were set against experiments, mostly for small molecules on silicon and metals, r²SCAN+rVV10's energy from the gas was off by 0.38 eV on average (70% of their mean size), and too low in 16. Against seven measured activation energies of eliminations from silanes, halodisilanes and germanes in the gas, r²SCAN+rVV10 with zero-point terms was off by 0.18 eV on average (8%), and missed our mark on the changes between like reactions (0.28 eV off, or about 100% of their mean size). On those molecules ωB97M-V (7%) and CCSD(T) (5%) met our marks. The highest step of one atom's removal didn't predict the measured activation energies of eight whole etches of Si and SiO₂, and missed our mark. Three of those, all by halogens or their atoms, had a stage for which no path to a stable product was found, and the other five were off by 0.8 eV on average (about 80%). These checks, and any counts of repeated searches, are from calculations in our DFT code, another code. The quickest 26 of 28 steps that were searched afresh in both codes had the same sort of outcome, though in one a search found only a part of the path. Their r²SCAN+rVV10 barriers and other energies differed by a mean 0.018 eV (under 2%), and by at most 0.05 eV but for two reaction energies (0.13 and 0.28 eV), whose searches probably found different products. The other 2 weren't compared.", "In a random 44 steps with a whole barrier, a harder search from another seed moved that by a mean 0.04 eV (3%), and lowered no highest saddle by over 0.05 eV, but in two it found only a barrier 0.3 or 0.5 eV (5 or 48%) higher. Of eight with a partial or stray path, it lowered one by 1.05 eV (75% of those barriers' mean). Of 11 with no barrier, it gave a saddle in one. ", "Energies are electronic ones, extrapolated to no smearing, with no zero-point, thermal or entropy terms and no spin–orbit coupling. They hold for this slab and coverage, and the slab's size wasn't varied for this case."], "doubts": ["Some of these results are doubtful; see the notes after them."], "reacting_bonds": {"mechanism_searched": "The reacting Ge atom gains F, and the Si atom from which it parts gains H.", "site_and_mechanism": "directly", "bonds_to_form": ["Ge72–F76", "Si46–H77"], "bonds_to_break": ["F76–H77", "Ge72–Si46"]}, "outcome": "One saddle was found on the path.", "values": [{"quantity": "barrier", "definition": "The energy of the saddle less that of the path's start.", "eV": {"r²SCAN+rVV10": 1.99, "CCSD(T) on a cluster": 2.46, "HSE06-D3(BJ)": 2.25, "rev-vdW-DF2": 2.01, "RPBE": 2.2, "ωB97M-V on a cluster": 2.34}, "agreement": "The slab's 3 methods with dispersion span 0.26 eV, or 13% of r²SCAN+rVV10's value.", "zero_point_term_to_add_eV": {"r²SCAN+rVV10": -0.14}}, {"quantity": "saddle's energy from the gas", "definition": "The energy of the saddle less that of the reactants apart. It's negative where the saddle lies below the gas's level.", "eV": {"r²SCAN+rVV10": 1.64, "CCSD(T) on a cluster": 2.17, "HSE06-D3(BJ)": 1.95, "rev-vdW-DF2": 1.68, "RPBE": 2.08, "ωB97M-V on a cluster": 2.04}, "agreement": "The slab's 3 methods with dispersion agree on the sign, and span 0.31 eV, or 19% of r²SCAN+rVV10's value. RPBE, without dispersion, has the same sign as r²SCAN+rVV10.", "zero_point_term_to_add_eV": {"r²SCAN+rVV10": -0.08}}, {"quantity": "reverse barrier", "definition": "The energy of the saddle less that of the path's end.", "eV": {"r²SCAN+rVV10": 1.48, "CCSD(T) on a cluster": 2.03, "HSE06-D3(BJ)": 1.64, "rev-vdW-DF2": 1.38, "RPBE": 1.79, "ωB97M-V on a cluster": 1.85}, "agreement": "The slab's 3 methods with dispersion span 0.26 eV, or 18% of r²SCAN+rVV10's value.", "zero_point_term_to_add_eV": {"r²SCAN+rVV10": -0.1}}, {"quantity": "adsorption energy", "definition": "The energy of the path's start less that of the reactants apart. It's negative where the gas binds, before it reacts. Only places near the reacting sites were searched.", "eV": {"r²SCAN+rVV10": -0.36, "CCSD(T) on a cluster": -0.28, "HSE06-D3(BJ)": -0.31, "rev-vdW-DF2": -0.32, "RPBE": -0.12, "ωB97M-V on a cluster": -0.31}, "agreement": "The slab's 3 methods with dispersion agree on the sign, and span 0.05 eV, or 14% of r²SCAN+rVV10's value. RPBE, without dispersion, has the same sign as r²SCAN+rVV10.", "zero_point_term_to_add_eV": {"r²SCAN+rVV10": 0.06}}, {"quantity": "reaction energy", "definition": "The energy of the products apart less that of the reactants apart. It's negative where the step releases energy. The surface after was relaxed from this path's end, and may not be in its lowest form.", "eV": {"r²SCAN+rVV10": 0.37, "CCSD(T) on a cluster": 0.34, "HSE06-D3(BJ)": 0.54, "rev-vdW-DF2": 0.49, "RPBE": 0.16, "ωB97M-V on a cluster": 0.4}, "agreement": "The slab's 3 methods with dispersion agree on the sign, and span 0.17 eV, or 46% of r²SCAN+rVV10's value. RPBE, without dispersion, has the same sign as r²SCAN+rVV10.", "zero_point_term_to_add_eV": {"r²SCAN+rVV10": 0.01}}, {"quantity": "reaction energy before anything leaves", "definition": "The energy of the path's end less that of the reactants apart.", "eV": {"r²SCAN+rVV10": 0.15, "CCSD(T) on a cluster": 0.15, "HSE06-D3(BJ)": 0.31, "rev-vdW-DF2": 0.3, "RPBE": 0.29, "ωB97M-V on a cluster": 0.18}, "agreement": "The slab's 3 methods with dispersion agree on the sign, and span 0.16 eV, or 107% of r²SCAN+rVV10's value. RPBE, without dispersion, has the same sign as r²SCAN+rVV10.", "zero_point_term_to_add_eV": {"r²SCAN+rVV10": 0.02}}, {"quantity": "desorption energy of what leaves", "definition": "The energy of the products apart less that of the path's end. It includes the surface's relaxation afterwards, and no barrier to it was searched for.", "eV": {"r²SCAN+rVV10": 0.21, "CCSD(T) on a cluster": 0.19, "HSE06-D3(BJ)": 0.23, "rev-vdW-DF2": 0.19, "RPBE": -0.12, "ωB97M-V on a cluster": 0.22}, "agreement": "The slab's 3 methods with dispersion agree on the sign, and span 0.04 eV, or 19% of r²SCAN+rVV10's value. RPBE, without dispersion, has the opposite sign to r²SCAN+rVV10.", "zero_point_term_to_add_eV": {"r²SCAN+rVV10": -0.01}}], "rate_constants": {"about": "log₁₀ of rates in s⁻¹ over one saddle at one site, by harmonic transition-state theory. Each takes its method's energies, and r²SCAN+rVV10's quantum vibrations of the atoms that the zero-point terms cover, with those under 50 cm⁻¹ raised to that. The spread is that of the methods with dispersion. It isn't the whole error, since tunnelling, other paths, anharmonic motion and the other atoms' entropy are left out. None is given where a barrier is too low for the theory, or from a molecule that the method binds by under 3kT. They haven't been checked against measurements, and aren't rates of growth or etching.", "tables": [{"of": "From the gas over the saddle. It's for a free site and an ideal gas at 1 Torr, and holds while adsorbed molecules mostly desorb again. None is given where they would mostly fill the site.", "rates": [{"celsius": 25, "log10_per_second": {"r²SCAN+rVV10": -23.4, "CCSD(T) on a cluster": -32.5, "HSE06-D3(BJ)": -28.6, "rev-vdW-DF2": -24.2, "RPBE": -30.9, "ωB97M-V on a cluster": -30.1}, "spread_in_decades": 9.1}, {"celsius": 250, "log10_per_second": {"r²SCAN+rVV10": -12.2, "CCSD(T) on a cluster": -17.4, "HSE06-D3(BJ)": -15.2, "rev-vdW-DF2": -12.7, "RPBE": -16.5, "ωB97M-V on a cluster": -16.1}, "spread_in_decades": 5.2}, {"celsius": 600, "log10_per_second": {"r²SCAN+rVV10": -6.1, "CCSD(T) on a cluster": -9.2, "HSE06-D3(BJ)": -7.9, "rev-vdW-DF2": -6.4, "RPBE": -8.7, "ωB97M-V on a cluster": -8.5}, "spread_in_decades": 3.1}]}, {"of": "From the path's start over the saddle. The molecule can desorb instead, so this doesn't rank gases by how readily they react.", "rates": [{"celsius": 25, "log10_per_second": {"r²SCAN+rVV10": -19.5, "CCSD(T) on a cluster": -27.4, "HSE06-D3(BJ)": -24.0, "rev-vdW-DF2": -19.8, "RPBE": null, "ωB97M-V on a cluster": -25.4}, "spread_in_decades": 7.9}, {"celsius": 250, "log10_per_second": {"r²SCAN+rVV10": -6.2, "CCSD(T) on a cluster": -10.6, "HSE06-D3(BJ)": -8.7, "rev-vdW-DF2": -6.3, "RPBE": null, "ωB97M-V on a cluster": -9.5}, "spread_in_decades": 4.4}, {"celsius": 600, "log10_per_second": {"r²SCAN+rVV10": 1.0, "CCSD(T) on a cluster": null, "HSE06-D3(BJ)": -0.5, "rev-vdW-DF2": 0.9, "RPBE": null, "ωB97M-V on a cluster": -1.0}}]}, {"of": "Backwards from the path's end over the saddle. The molecule can desorb instead, so this doesn't rank gases by how readily they react.", "rates": [{"celsius": 25, "log10_per_second": {"r²SCAN+rVV10": -11.2, "CCSD(T) on a cluster": -20.4, "HSE06-D3(BJ)": -13.8, "rev-vdW-DF2": -9.5, "RPBE": null, "ωB97M-V on a cluster": -17.5}, "spread_in_decades": 10.9}, {"celsius": 250, "log10_per_second": {"r²SCAN+rVV10": -1.1, "CCSD(T) on a cluster": -6.3, "HSE06-D3(BJ)": -2.5, "rev-vdW-DF2": -0.1, "RPBE": null, "ωB97M-V on a cluster": -4.6}, "spread_in_decades": 6.2}]}]}, "notes": ["A separate search over sites and conformers found no product of this equation alone that lies more than 0.05 eV below this path's."], "states": {"about": "All of these are r²SCAN+rVV10's, unless a key names another method. An atom's number is its place in the cell, and a bonded neighbour is any atom within about 1.3 times the sum of the covalent radii, which at a saddle can be a mere contact. Energies count from the surface before the step, with any arriving gas far away. An imaginary wavenumber is from DFT's curvature along a direction that the optimiser's model gave, so its size is roughly a lower limit. Stiff vibrations are the harmonic ones above 1300 cm⁻¹, of the atoms around the reacting bonds alone. A slab's gap and edges are those of the whole thin slab at its k-points, surface states and underside included, so they aren't the material's own. Those points omit Γ, so they can overstate even the slab's gap, and serve only to compare states. Where a molecule has no bound empty level, its LUMO is a state of its box. The dipole is the whole cell's, and is positive where its positive end is on top. Bader's charges are left out where their basins were doubtful, and on a slab with covalent bonds between like atoms, where their signs can mislead. Hirshfeld's are on another scale, and are usually several times smaller. ", "in_order": [{"state": "the surface before the step", "is": "a minimum", "lengths_Å": {"Ge72–Si46": 2.36}, "bonded_neighbours_Å": {"Si46": "Si37 2.34, Si43 2.34, Si45 2.34, Ge72 2.36", "Ge72": "F74 1.73, F75 1.73, F73 1.73, Si46 2.36"}, "hirshfeld_charges_e": {"Si46": 0.02, "Ge72": 0.51}, "gap_eV": {"r²SCAN+rVV10": 1.43, "HSE06-D3(BJ)": 1.85}, "band_edges_from_the_vacuum_eV": {"r²SCAN+rVV10": {"highest_filled": -5.98, "lowest_empty": -4.55}, "HSE06-D3(BJ)": {"highest_filled": -6.23, "lowest_empty": -4.38}}, "dipole_e_Å": -0.58}, {"state": "the arriving gas", "is": "a molecule of HF", "lengths_Å": {"F76–H77": 0.92}, "stiff_vibrations_per_cm": [4055], "bonded_neighbours_Å": {"F76": "H77 0.92", "H77": "F76 0.92"}, "hirshfeld_charges_e": {"F76": -0.22, "H77": 0.22}, "homo_lumo_gap_eV": {"r²SCAN+rVV10": 9.72, "HSE06-D3(BJ)": 10.73}}, {"state": "the path's start", "is": "a minimum", "energy_eV": -0.36, "lengths_Å": {"Ge72–F76": 3.85, "Si46–H77": 4.42, "F76–H77": 0.94, "Ge72–Si46": 2.37}, "stiff_vibrations_per_cm": [3724], "bonded_neighbours_Å": {"Si46": "Si37 2.34, Si45 2.35, Si43 2.35, Ge72 2.37", "Ge72": "F73 1.72, F75 1.73, F74 1.76, Si46 2.37", "F76": "H77 0.94", "H77": "F76 0.94"}, "hirshfeld_charges_e": {"Si46": 0.02, "Ge72": 0.52, "F76": -0.21, "H77": 0.14}, "gap_eV": {"r²SCAN+rVV10": 1.43, "HSE06-D3(BJ)": 1.85}, "dipole_e_Å": -0.63}, {"state": "the saddle", "is": "a saddle", "energy_eV": 1.64, "lengths_Å": {"Ge72–F76": 1.92, "Si46–H77": 1.72, "F76–H77": 1.36, "Ge72–Si46": 2.66}, "angles_deg": {"H77–F76–Ge72": 66, "Si46–Ge72–F76": 82, "F76–H77–Si46": 169, "Ge72–Si46–H77": 43}, "imaginary_wavenumber_per_cm": 902, "bonded_neighbours_Å": {"Si46": "H77 1.72, Si45 2.35, Si43 2.35, Si37 2.37, Ge72 2.66", "Ge72": "F75 1.71, F74 1.71, F73 1.77, F76 1.92, H77 1.84, Si46 2.66", "F76": "Ge72 1.92", "H77": "Si46 1.72, Ge72 1.84"}, "hirshfeld_charges_e": {"Si46": 0.03, "Ge72": 0.59, "F76": -0.18, "H77": 0.02}, "gap_eV": {"r²SCAN+rVV10": 1.44, "HSE06-D3(BJ)": 1.86}, "dipole_e_Å": -0.62}, {"state": "the path's end", "is": "a minimum", "energy_eV": 0.15, "lengths_Å": {"Ge72–F76": 1.7, "Si46–H77": 1.5, "F76–H77": 2.74, "Ge72–Si46": 4.11}, "stiff_vibrations_per_cm": [2144], "bonded_neighbours_Å": {"Si46": "H77 1.50, Si43 2.34, Si37 2.34, Si45 2.35", "Ge72": "F75 1.69, F74 1.69, F73 1.70, F76 1.70", "F76": "Ge72 1.70", "H77": "Si46 1.50"}, "hirshfeld_charges_e": {"Si46": 0.06, "Ge72": 0.77, "F76": -0.18, "H77": -0.09}, "gap_eV": {"r²SCAN+rVV10": 1.43, "HSE06-D3(BJ)": 1.85}, "dipole_e_Å": -0.07}, {"state": "the surface after the step", "is": "a minimum", "lengths_Å": {"Si46–H77": 1.5}, "stiff_vibrations_per_cm": [2145], "bonded_neighbours_Å": {"Si46": "H77 1.50, Si37 2.35, Si43 2.35, Si45 2.35", "H77": "Si46 1.50"}, "hirshfeld_charges_e": {"Si46": 0.06, "H77": -0.07}, "gap_eV": {"r²SCAN+rVV10": 1.43, "HSE06-D3(BJ)": 1.85}, "band_edges_from_the_vacuum_eV": {"r²SCAN+rVV10": {"highest_filled": -5.05, "lowest_empty": -3.62}, "HSE06-D3(BJ)": {"highest_filled": -5.27, "lowest_empty": -3.42}}, "dipole_e_Å": 0.0}, {"state": "the leaving gas", "is": "a molecule of GeF₄", "lengths_Å": {"Ge72–F76": 1.69}, "bonded_neighbours_Å": {"Ge72": "F73 1.69, F76 1.69, F74 1.69, F75 1.69", "F76": "Ge72 1.69"}, "hirshfeld_charges_e": {"Ge72": 0.79, "F76": -0.2}, "homo_lumo_gap_eV": {"r²SCAN+rVV10": 8.15, "HSE06-D3(BJ)": 9.75}}]}, "structures": {"about": "Positions in Å of the reacting groups and the atoms that hold them, with the vacuum along +z. The minima and saddles are r²SCAN+rVV10's. The slab is periodic in its plane, so two bonded atoms may be printed a cell apart.", "the path's start": "Si37 5.81 5.57 13.77; Si43 1.89 5.57 13.76; Si45 3.84 2.18 13.76; Si46 3.85 4.44 14.39; Ge72 3.86 4.53 16.76; F73 2.90 3.36 17.60; F74 5.44 4.31 17.51; F75 3.38 6.04 17.45; F76 7.18 6.29 17.57; H77 6.58 5.58 17.67", "the saddle": "Si37 5.80 5.57 13.74; Si43 1.89 5.58 13.79; Si45 3.85 2.18 13.79; Si46 3.83 4.43 14.42; Ge72 3.55 4.25 17.06; F73 2.07 3.41 16.60; F74 4.24 2.97 17.96; F75 2.80 5.49 17.98; F76 5.21 5.21 17.05; H77 4.72 4.94 15.82", "the path's end": "Si37 5.78 5.55 13.77; Si43 1.92 5.55 13.76; Si45 3.84 2.21 13.78; Si46 3.84 4.44 14.50; Ge72 4.39 3.51 18.46; F73 3.39 2.38 17.71; F74 4.73 2.96 20.03; F75 3.62 5.02 18.58; F76 5.86 3.66 17.63; H77 3.82 4.48 16.00"}, "notes_on_the_results": {"doubts": ["Another proposed path, which might be lower, came to nothing in DFT. It reacted in another way first."]}, "run_times": ["relaxations with the learned potential PET-MAD and D3(BJ) (75 atoms): 37 s on 8 vCPUs (AMD EPYC).", "search for the step's paths with the learned potential PET-MAD and D3(BJ) (77 atoms): 2,352 s on 16 vCPUs (AMD EPYC).", "starts for a second search with the learned potential PET-MAD and D3(BJ) (77 atoms): 178 s on 8 vCPUs (AMD EPYC).", "searches for saddles and their ends with a learned potential, and not DFT (77 atoms): 63 s on one shared H100.", "single points on a second search's paths with the learned potential PET-MAD and D3(BJ) (77 atoms): 60 s on 4 vCPUs (AMD EPYC).", "search for the lowest product with the learned potential PET-MAD and D3(BJ) (77 atoms): 82 s on 16 vCPUs (AMD EPYC).", "first guesses at the step's saddles with the learned potential PET-MAD and D3(BJ) (77 atoms): 200 s on 16 vCPUs (AMD EPYC).", "relaxations with a learned potential, and not DFT (72 atoms): 21 s on one shared H100.", "checks of the proposed structures with the learned potential PET-MAD and D3(BJ) (77 atoms): 27 s on 8 vCPUs (Intel Xeon).", "single points of a molecule or a capped cluster in HSE06-D3(BJ), ωB97M-V, r²SCAN+rVV10, in a triple-zeta basis, in PySCF, 7 runs (2 to 19 atoms): 10 to 185 s each on 8 vCPUs (AMD EPYC).", "CCSD(T) of a molecule or a capped cluster in a triple-zeta basis, with MP2 in a quadruple-zeta one, in PySCF, 4 runs (17 to 19 atoms): 1,121 to 1,768 s each on 16 vCPUs (AMD EPYC).", "CCSD(T) of a molecule or a capped cluster in a triple-zeta basis, with MP2 in a quadruple-zeta one, in PySCF, 3 runs (2 to 14 atoms): 10 to 78 s each on 8 vCPUs (AMD EPYC)."]}